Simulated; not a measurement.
{"formula": "Rb2PbSeS", "space_group": "P2_1/m", "property": "electric field gradients and quadrupole couplings", "method": {"name": "r²SCAN+rVV10", "program": "dft", "known_error": "In our tests on 74 crystals, 83 quadrupole couplings of various elements lay typically 10% from the measured ones, and within 25% four times in five, though small ones can be far off."}, "notes": ["The gradients are for atoms at rest. Vzz is the tensor's principal value of largest size. A coupling is the size of eQVzz/h, for the isotope's tabulated quadrupole moment Q (Stone, IAEA, INDC(NDS)-0833, 2021). A site's number counts its element's sites in the structure's order.", "Spin–orbit coupling is left out, which can move the gradients at and beside Pb. In our tests it moved some heavy elements' by next to nothing, and Bi's in Bi₂Se₃ by over half.", "We haven't compared a gradient at Pb with measurement, so the known error doesn't cover it.", "The remaining notes are on the crystal's structure and ground state.", "With spin–orbit coupling a gap in r²SCAN+rVV10 is usually too narrow, so it needn't be nearer the real one than the gap without."], "caution": "The crystal's structure or ground state is in some doubt; see the notes after the results.", "structure": {"cell": {"a": 9.246, "b": 4.392, "c": 9.69, "beta": 101.82}, "sites": [["Rb", "2e", 0.1392, 0.25, 0.3888], ["Rb", "2e", 0.293, 0.25, 0.9107], ["Pb", "2e", 0.5155, 0.25, 0.3651], ["Se", "2e", 0.6287, 0.25, 0.8063], ["S", "2e", 0.7857, 0.25, 0.343]], "relaxed_in": "r²SCAN+rVV10", "starting_structure": "a calculated one from the Alexandria database"}, "values": {"sites": {"Rb1": {"Vzz_1e21_V_per_m2": 1.09, "asymmetry": 0.46, "Vzz_axis": "along b", "isotope": "87Rb", "quadrupole_coupling_size_MHz": 3.51, "highest_NQR_line_MHz": 1.82}, "Rb2": {"Vzz_1e21_V_per_m2": 5.78, "asymmetry": 0.59, "Vzz_axis": "along a", "isotope": "87Rb", "quadrupole_coupling_size_MHz": 18.6, "highest_NQR_line_MHz": 9.85}, "Pb": {"Vzz_1e21_V_per_m2": -35.6, "asymmetry": 0.08}, "Se": {"Vzz_1e21_V_per_m2": -15.7, "asymmetry": 0.6}, "S": {"Vzz_1e21_V_per_m2": 10.4, "asymmetry": 0.18, "isotope": "33S", "quadrupole_coupling_size_MHz": 17.4, "highest_NQR_line_MHz": 8.75}}}, "ground_state": {"method": "r²SCAN+rVV10", "program": "dft", "energy_above_hull_meV_per_atom": 16, "magnetic_order": "none"}, "notes_on_the_results": {"notes": ["The remaining notes are on the crystal's structure and ground state.", "Spin–orbit coupling narrows the gap in r²SCAN+rVV10 little, if at all. In our tests on such compounds of Pb, Bi or Po, that gap was typically 20 to 30% narrower than HSE06's, which may itself be too wide."]}, "run_times": {"this_property": ["r²SCAN+rVV10 single point with electric field gradients (10 atoms, 100 k-points): 10 s on 16 vCPUs (Intel Xeon)."]}}